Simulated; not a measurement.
{"formula": "BaCuScTe2Se", "space_group": "Cmcm", "property": "barrier to an ion's migration", "of": {"ion": "Cu", "charge": 1, "mechanism": "vacancy", "path": "the easiest"}, "method": {"name": "r²SCAN+rVV10 in a supercell, on paths from nudged elastic bands in the learned potential PET-MAD", "program": "The DFT code, with UPET 0.3.1 and ASE 3.30 for the paths", "known_error": ""}, "notes": ["The barrier is the least energy, above the lowest form of one isolated vacancy, at which the hops that were found join into an endless path. The energy to make the vacancy, its binding to other defects, and zero-point motion are left out.", "The supercell has 72 atoms and repeats every 12.7 Å, with the crystal's lattice held. The vacancy is made by removing Cu⁺, against a uniform background charge, so no polaron goes with it.", "The potential's own figures, the neighbours at the saddle and the size corrections come from structures that the learned potential PET-MAD relaxed and DFT didn't. The potential was trained on r²SCAN, and has no notion of charge.", "Each energy has its own size correction, for the strain between the defect and its periodic copies, which the potential finds in a cell of 288 atoms.", "The search follows a limited number of forms and hops, and can miss a lower path.", "Fixed settings of the search for hops, unless a run says otherwise: BFGS relaxes the defect's forms to 0.015 eV/Å or for 150 steps, whichever comes first. Each hop is first relaxed halfway along, in up to 5 of the roomiest ways past the atoms in between. Only hops that may bear on a barrier, and a few more, get a band, by one of those ways. Another way gets one only if its middle lies below that band's top, so a lower way can be missed. A band starts with 5 to 9 images between its ends, and has springs of 1 eV/Å² and the improved tangent. FIRE moves it to 0.3 eV/Å or for 25 steps, and then, with its top image climbing and looser limits for the others, to 0.04 eV/Å or for 80 steps. A band that passes a resting place is split there. A top image that hasn't settled is then moved on its own, by BFGS. A hop is given up if its ends relax to other places, if over 0.12 eV/Å is left on its top image, or if an atom jumps over 2.2 Å between images. In a larger cell BFGS relaxes each form and saddle to 0.01 eV/Å or for 110 steps, with a saddle kept from moving along its unstable mode, or along its band if none is found. It counts as lost there if its fastest atom's distance to one of its 4 nearest neighbours changes by over 0.3 Å. Any band still running 120 minutes into the search is stopped, and so is any relaxation at 180 minutes.", "Fixed settings of the denser bands in PET-MAD: up to 12 hops that still have no saddle, and may decide the easiest path or the barrier that was asked for, get such bands from two starts, and keep the lower. Those have 7 to 35 images between their ends, whatever number the run has set, and springs of 5 eV/Å². FIRE moves them whole for up to 250 steps, and only then do their top images climb, by BFGS. They are given up 220 minutes into the search, and in this potential the search's other two limits on time are 180 minutes longer than usual.", "Fixed settings of DFT's correction of a hop: it takes up to 10 quasi-Newton steps, which start from the potential's force constants and move no atom over 0.2 Å. They end once the next is predicted to change the energy by under 0.02 eV, or 0.06 after the last that is allowed, and that change is added. A saddle whose first forces reach 0.15 eV/Å (rms) is also tested by a step off it, if any step is left.", "The values leave out spin–orbit coupling.", "The remaining notes are on the crystal's structure and ground state.", "r²SCAN+rVV10 puts Cu's and Ag's filled d levels too high, so such a compound's gap is typically 0.6 to 1.1 eV too narrow, and can close.", "With spin–orbit coupling a gap in r²SCAN+rVV10 is usually too narrow, so it needn't be nearer the real one than the gap without."], "caution": "Some of these results are doubtful; see the notes after them.", "values": {"barrier_eV": 1.06, "path_crosses_the_crystal": "along a", "hops_calculated_in_DFT": [{"between": "two Cu sites", "length_Å": 4.22, "direction": "along a", "saddle_above_the_lowest_form_eV": 1.06}], "neighbours_of_the_moving_ion": {"at_the_limiting_saddle": "1 Se at 2.34 Å and 4 Te at 2.86 to 2.91 Å", "nearest_other_atom_there": "Sc at 2.89 Å", "nearest_Se_there_had_they_not_moved": "2.07 Å", "nearest_Se_when_it_is_on_its_lattice_site": "2 at 2.47 Å"}, "size_correction_in_the_barrier_eV": 0.0, "by_the_learned_potential_alone": {"barrier_eV": 1.02, "energies_along_the_limiting_hop_without_size_correction_eV": [0.0, 0.17, 0.36, 0.63, 0.9, 1.02, 0.9, 0.63, 0.36, 0.17, 0.0], "limiting_hop_bows_by_Å": 0.8}}, "structure": {"cell": {"a": 4.225, "b": 14.522, "c": 10.556}, "sites": [["Ba", "4c", 0, 0.2656, 0.25], ["Cu", "4c", 0, 0.5277, 0.25], ["Sc", "4a", 0, 0, 0], ["Te", "8f", 0, 0.3652, 0.5535], ["Se", "4c", 0, 0.9393, 0.25]], "relaxed_in": "r²SCAN+rVV10", "starting_structure": "a calculated one from the Open Quantum Materials Database"}, "ground_state": {"method": "r²SCAN+rVV10", "program": "dft", "energy_above_hull_meV_per_atom": 4, "magnetic_order": "none"}, "notes_on_the_results": {"notes": ["For the vacancy and the saddle, DFT's energy is that of a structure which the potential relaxed and DFT didn't, since DFT's forces on it were already small.", "On the potential's vacancy and saddle, r²SCAN+rVV10 found forces of 0.04 eV/Å (rms), for which the change from relaxing, under 0.02 eV, was only estimated.", "Of 2 candidate hops, the potential has a finished band for each. With no correction for the cell's size, it has the limiting hop's top at 1.02 eV. The lowest hop that this calculation left to the potential is one of 5.34 Å in the bc plane, with its top at 2.23 eV.", "By the potential alone, on structures that it relaxed and with its size corrections, joining hops into one network in the ac plane takes 1.1 eV more than its own easiest path.", "No barrier is given for all three directions, since Cu's sites don't join up in all three directions by hops of up to 6.3 Å, the longest that the search follows.", "In the supercell the potential has 1.02 eV for the saddle that limits its own easiest path, and on the same structures, with no atom moved, a second potential, PET-OMat, has 0.96 eV."]}, "run_times": {"this_property": ["The learned potential PET-MAD, relaxations and nudged elastic bands for a vacancy's hops, then single points of the smaller cell in PET-OMat (71 atoms, at least 2 paths, minima and saddles relaxed again with 287 atoms): 2.1 min on 16 vCPUs (AMD EPYC).", "The learned potential PET-MAD, finite-difference Hessian to precondition DFT's steps, 2 runs (71 atoms): 55 s each on 4 vCPUs (AMD EPYC).", "r²SCAN+rVV10 single point, 2 runs (71 atoms, 4 k-points, charged cell): 21 to 23 s each on 16 vCPUs (AMD EPYC).", "Together these used 52 vCPU-minutes."]}}